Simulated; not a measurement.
{"formula": "Ba2YCu2InO7", "space_group": "P4/mmm", "property": "refractive index and optical absorption", "method": {"name": "r²SCAN by independent particles, moved to HSE06's gap, without excitons, local fields, phonons or spin–orbit coupling", "program": "dft", "known_error": "We have no test on magnets, and in our tests on 54 other crystals with direct gaps over 1.2 eV, it missed the refractive index measured below the gap by 3% on average."}, "notes": ["Spin–orbit coupling, which is left out, may change the gap and this spectrum.", "The onsets share the error of HSE06's gap. In our tests on nine magnetic oxides of copper, HSE06's gap was always wider than the measured one, by 1.4 eV on average.", "The remaining notes are on the crystal's structure and ground state.", "r²SCAN binds monovalent Cu in oxides too weakly against divalent Cu and the metal, by about 0.1 eV for each Cu atom in our test against measurement. So it makes Cu₂O unstable against CuO and Cu, though the real one is stable.", "r²SCAN can choose the wrong magnetic order, or give one to a crystal that really has none."], "caution": "Some of these results are doubtful; see the notes after them.", "structure": {"cell": {"a": 3.813, "c": 12.668}, "sites": [["Ba", "2g", 0, 0, 0.2931], ["Y", "1a", 0, 0, 0], ["Cu", "2h", 0.5, 0.5, 0.1255], ["In", "1d", 0.5, 0.5, 0.5], ["O", "1b", 0, 0, 0.5], ["O", "2h", 0.5, 0.5, 0.3414], ["O", "4i", 0, 0.5, 0.1133]], "relaxed_in": "r²SCAN", "starting_structure": "a calculated one from the Open Quantum Materials Database"}, "values": {"refractive_index_at_long_wavelengths": 2.24, "electronic_permittivity": 5.01, "refractive_index_at_589_nm": 2.41, "refractive_index_at_589_nm_by_polarisation": {"across c": 2.56, "along c": 2.07}, "birefringence_at_long_wavelengths": 0.316, "birefringence_at_589_nm": 0.491, "abbe_number": 7.1, "onset_of_direct_absorption_at_1_per_μm_eV": 3.18, "onset_above_band_gap_eV": 0.5, "onset_of_direct_absorption_at_10_per_μm_eV": 3.21, "direct_absorption_at_589_nm_per_μm": 0, "efficiency_of_an_ideal_solar_cell_0.5_μm_thick_by_direct_absorption_percent": 2.5}, "ground_state": {"method": "r²SCAN", "program": "dft", "energy_above_hull_meV_per_atom": 56, "magnetic_order": "antiferromagnetic"}, "notes_on_the_results": {"notes": ["Every transition is moved up by 1.94 eV, which makes the least direct gap 3.12 eV, as in HSE06. The band gap in HSE06 is 2.67 eV, and without phonons nothing is absorbed between the two.", "The transition across r²SCAN's least direct gap is weak: its Kane energy 2|p|²/m is 0.02 eV, as a mean over polarisations (0.04 across c and 0.00 along c). Several states lie at each end, and the Kane energy is summed over those at one end. No transition at that point up to 3.0 eV higher has a mean Kane energy of 1 eV. But absorption is strong just above that gap, so the transition across the least direct gap doesn't describe the edge.", "The polarisations' onsets lie close together: their spread, from where one reaches 1 per μm to where all do, is 0.04 eV.", "Up to 10 eV, the mean ε₂, smoothed by 0.1 eV, has peaks of 12 at 3.3 eV and 3.5 at 6.5 eV.", "Sunlight (AM1.5G) offers 4.3 mA/cm² above the band gap of 2.67 eV, of which a film 500 nm thick on a mirror, with no reflection at its front, absorbs 1.1 by direct transitions. With only the radiative loss of a perfect absorber with that gap, a film's efficiency would be 2.5%. With so indirect a gap a real film also absorbs with a phonon's help, as silicon does, and could be far more efficient. That is as uncertain as the absorption near the edge.", "The shift exceeds the gap that it corrects, so the strength of the absorption near the edge is uncertain. Where that absorption is strong, the index is uncertain too, even at long wavelengths. In a magnet one shift for all transitions is crude, and those within an ion's own shell, which colour many such crystals, are missing.", "The remaining notes are on the crystal's structure and ground state.", "Without a U, the gap in r²SCAN of a compound with moments on an open d shell can be several times too narrow."]}, "run_times": {"this_property": ["HSE06 single point with band energies (26 atoms, 18 k-points, bands at 4 k-points, spin-polarised): 66 s on 16 vCPUs (AMD EPYC).", "r²SCAN single point with independent-particle optics, 2 runs (26 atoms, 100 k-points, spin-polarised): 30 s (1 k-point for the optics, 64 empty bands) and 17 min (109 empty bands, k·p interpolation between the k-points) on 16 vCPUs (AMD EPYC).", "Together these used 5.1 vCPU-hours."]}}